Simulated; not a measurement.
{"formula": "CaZnO2", "space_group": "Pna2_1", "property": "point defect", "of": {"defect": "La on Ca's site"}, "method": {"name": "r²SCAN supercell at one k-point, searched from several starting structures in PBEsol, corrected for its size, and set against HSE06's band edges", "program": "VASP 6.6.1, with our DFT code for the band edges and the permittivity, and pydefect 0.10.1 for the correction"}, "notes": ["Charges from +1 to −1 were calculated, in a supercell of 64 atoms whose images lie 10.3 Å apart. There, at one mean-value k-point, away from Γ, VASP relaxed ten defect structures with PBEsol, and then, with r²SCAN, the best at each charge that the defect held. A relaxation stops, often at its first step in the second functional, once it is predicted to gain under 4 meV more in the first or 8 meV in the second, and that gain is counted. One that runs out of steps may have up to 50 meV left. The size correction (after Kumagai and Oba) uses a static permittivity of 7.2 to 11.1 by axis.", "The remaining notes are on the crystal's structure and ground state.", "The gap in r²SCAN is typically 20 to 30% too narrow, by our tests."], "caution": "Some of these results are doubtful; see the notes after them.", "values": {"host_band_gap_eV": 3.84, "stable_charges": [1, 0], "transition_levels": [{"charges": "+1/0", "above_valence_band_eV": 3.77, "below_conduction_band_eV": 0.07, "kind": "shallow donor"}], "formation_energy_with_fermi_level_at_valence_band_top_eV": {"+1": -2.54, "0": 1.23}, "formation_energy_with_fermi_level_in_mid_gap_eV": -0.62, "growth_for_these_energies": {"favours_the_defect": "most", "chemical_potentials_from_elements_at_0_K_eV": {"La": -4.3, "Ca": -3.17}, "in_equilibrium_with": ["the phases into which the crystal would decompose, in its place", "elemental Zn", "solid CaO from the Materials Project", "solid ZnO from the Materials Project", "solid La₂O₃ from the Materials Project"]}}, "structure": {"cell": {"a": 6.136, "b": 7.158, "c": 5.151}, "sites": [["Ca", "4a", 0.1047, 0.1218, 0], ["Zn", "4a", 0.0729, 0.6293, 0.019], ["O", "4a", 0.047, 0.6073, 0.4016], ["O", "4a", 0.1031, 0.1405, 0.4508]], "relaxed_in": "r²SCAN", "starting_structure": "a calculated one from the Alexandria database"}, "ground_state": {"method": "r²SCAN", "program": "our DFT code", "energy_above_hull_meV_per_atom": 91, "magnetic_order": "none"}, "notes_on_the_results": {"notes": ["Aligned by the mean electrostatic potential, HSE06's valence-band top lies 0.80 eV below r²SCAN's, and its conduction-band bottom 0.34 eV above r²SCAN's, whose gap is 2.71 eV with the supercell's settings. Unless it is said below, a deep level stays put while those edges move, so its depth changes by that edge's shift.", "The level (+1/0) is shallow: no deeper state of its electron was found by a search that began in PBEsol, and a hydrogen-like model with a calculated band mass of 0.38 free-electron masses binds it by roughly 0.069 eV.", "At a charge of +1, it has 5 O at 2.26 to 2.72 Å, where Ca had 5 O at 2.20 to 2.83 Å.", "These energies put the crystal 91 meV per atom above its competing phases of other formulas, so it is taken as level with them, which narrows the chemical potentials' range or fixes them.", "Where La has a partly filled d or f shell, its levels are less sure, since r²SCAN misplaces such a shell. At a charge of −1 the extra electrons spread widely from each of the search's usual starting structures that settled in PBEsol, whose conduction band lies too low. So four distorted starting structures were relaxed again at a k-point where that band lies 0.73 eV higher. None gave a settled structure with those electrons localised in the gap. A DX centre isn't ruled out.", "O₂ is taken as no richer than at 1000 K and 1 bar, and all else is at 0 K. With the Fermi level less than 2.54 eV above the valence-band top its energy is below zero, so it would form until it had pushed the Fermi level back. No growth is in equilibrium with so unstable a crystal. Its own atoms' chemical potentials are on average 0.09 eV higher than those that are used, and one element's may be many times that, which would shift the formation energies, but not the levels.", "Only the nearest neighbours are listed, so longer bonds may be left out. HSE06 often makes so wide a gap too narrow, by a few tenths of an eV or, in the widest, by over 2 eV, so levels may lie further from one edge or both than is given, and one just inside the true gap may be missed. The edges' error also passes into the formation energies of charged states, and of those with a shallow or localised carrier.", "The remaining notes are on the crystal's structure and ground state.", "Another structure of this formula, one built by analogy with a form of SrZnO₂, in space group Pnma, lies 57 meV per atom below the crystal."], "on_the_method": {"known_error": "Twenty donors' levels were 0.15 eV from measured ones on average, but the seven deeper than 0.1 eV were 0.4 off and the worst 1.4; formation energies were 0.5 eV off for Schottky and Frenkel pairs, nearly all in halides, and a like calculation of neutral oxygen vacancies was 0.8 eV off."}}, "run_times": {"this_property": ["Our DFT code, r²SCAN single point (16 atoms, 48 k-points): 12 s on 4 vCPUs (AMD EPYC).", "Our DFT code, HSE06 single point with band energies (16 atoms, 54 k-points, bands at 1 k-point): 81 s on 16 vCPUs (AMD EPYC).", "Our DFT code, r²SCAN single point with band energies (16 atoms, 96 k-points, bands at 4 k-points): 17 s on 4 vCPUs (AMD EPYC).", "Our DFT code, r²SCAN DFPT Γ-point phonons, permittivity and Born charges with their ground state (16 atoms, 72 k-points, further k-points of its own for the field's response): 51 s on 16 vCPUs (AMD EPYC).", "pydefect, finite-size charge corrections, 9 runs: 2 s each on 4 vCPUs, summing to 18 s.", "Its runs, timed or not, include those on the perfect crystal, and any on an element, but not those behind its hull of competing phases."]}}